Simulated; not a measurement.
{"formula": "BaOs2O8", "space_group": "C2/m", "property": "effective masses", "method": {"name": "r²SCAN+rVV10 without spin–orbit coupling or phonons, as the bare bands' conductivity masses, averaged over each edge's carriers at 300 K", "program": "The DFT code and BoltzTraP2 26.3.1", "known_error": "We have no test on magnets or on bands as narrow as its holes', whose masses depend strongly on the functional, and whose real carriers often hop as small polarons."}, "notes": ["A carrier's mass is the harmonic mean over directions.", "The distance to the next band is the least at one k-point, among the states within 0.1 eV of the edge.", "Spin–orbit coupling on its heavy atoms can change the masses markedly.", "The moments are held in their order, which a real crystal may have lost at 300 K. Another order, even of nearly the same energy, can halve or double a heavy mass.", "Values are capped at 50 mₑ. A heavier mass is only rough, and the interpolation's noise can make it far too light.", "The remaining notes are on the crystal's structure and ground state.", "r²SCAN+rVV10 can choose the wrong magnetic order, or give one to a crystal that really has none."], "caution": "Some of these results are doubtful; see the notes after them.", "values": {"electron_mass_mₑ": 2.6, "electron_masses_by_direction_mₑ": {"at 20° from [101]": 1.6, "at 22° from c": 2.6, "along b": 7.2}, "electron_density_of_states_mass_mₑ": 2.7, "effective_density_of_conduction_states_at_300_K_per_cm3": 1.1e+20, "distance_to_the_next_conduction_band_of_its_spin_eV": 0.3, "hole_mass_mₑ": 7.5, "hole_masses_by_direction_mₑ": {"along b": 2.9, "at 21° from the normal to the ab plane": 25, "at 5° from [10−1]": "over 50"}, "hole_density_of_states_mass_mₑ": 14, "effective_density_of_valence_states_at_300_K_per_cm3": 1.4e+21, "distance_to_the_next_valence_band_of_its_spin_eV": 0.0}, "structure": {"cell": {"a": 13.538, "b": 5.701, "c": 4.635, "beta": 108.01}, "sites": [["Ba", "2a", 0, 0, 0], ["Os", "4i", 0.3479, 0, 0.4338], ["O", "4i", 0.2154, 0, 0.2447], ["O", "4i", 0.391, 0, 0.8296], ["O", "8j", 0.1044, 0.2335, 0.6477]], "relaxed_in": "r²SCAN+rVV10", "starting_structure": "a calculated one, made by putting other elements into a structure from the Materials Project or the Crystallography Open Database and relaxing it with the learned potential PET-OMat"}, "ground_state": {"method": "r²SCAN+rVV10", "program": "dft", "energy_above_hull_meV_per_atom": 56, "magnetic_order": "antiferromagnetic"}, "notes_on_the_results": {"notes": ["Holes: 2.85 mₑ along b, 25.0 at 21° from the normal to the ab plane and 100 at 5° from [10−1], with a harmonic mean of 7.49. Their density-of-states mass, with all bands and valleys, is 14.4 mₑ. At the edge's own wavevector, the next band of its spin lies 0.03 eV lower. Among the states within 0.1 eV of the edge, that vertical distance falls to zero.", "The gap of these bands, 0.34 eV, is well under HSE06's, 1.57, but HSE06 can overstate the gaps of such compounds, so either may be the nearer.", "The real crystal may be a metal, without these band edges.", "The magnetic cell is twice as large as the crystal's primitive cell. That folds the bands, so the next band can be the same one, brought from another wavevector.", "The remaining notes are on the crystal's structure and ground state.", "The crystal's relaxation began in space group P-3m1 with 11 atoms in the primitive cell, and didn't keep that symmetry.", "In r²SCAN+rVV10, a gap as narrow as this crystal's is often half the real one, or less."]}, "run_times": {"this_property": ["r²SCAN+rVV10 single point with band energies, 5 runs (22 atoms, 108 k-points, spin-polarised): from 14 s (bands at 58 k-points) to 76 s (bands at 320 k-points) on 16 vCPUs, summing to 4.0 min.", "BoltzTraP2, band interpolation and Boltzmann transport (22 atoms, 10 bands, 499 irreducible k-points): 5 s on 4 vCPUs (AMD EPYC).", "Together these used 65 vCPU-minutes."]}}